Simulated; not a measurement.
{"formula": "NaCaI3", "space_group": "P-6c2", "property": "Bader charges", "method": {"name": "r²SCAN+rVV10, with Bader's analysis of the density", "program": "our DFT code", "known_error": "In our tests on over 100 crystals, our DFT code's and VASP's mean charges of an element differed by 0.01 e in the median, and by about 0.3 e at most, in perchlorates, where our DFT code's match a calculation with all the electrons."}, "notes": ["A Bader charge is not an oxidation state: in a salt it's usually smaller, and in an alloy it also counts how the atoms share the space.", "Our own script averages the atoms' charges, and gives any maximum of the density on a bond between two like atoms of a non-metal or metalloid to those atoms.", "The values leave out spin–orbit coupling.", "The remaining notes are on the crystal's structure and ground state.", "The gap of a halide in r²SCAN+rVV10 is typically 25 to 35% too narrow, by our tests.", "With spin–orbit coupling a gap in r²SCAN+rVV10 is usually too narrow, so it needn't be nearer the real one than the gap without."], "structure": {"cell": {"a": 7.555, "c": 7.658}, "sites": [["Na", "2a", 0, 0, 0], ["Ca", "2c", "1/3", "2/3", 0], ["I", "6k", 0.0027, 0.3415, 0.25]], "relaxed_in": "r²SCAN+rVV10", "starting_structure": "a calculated one from the Alexandria database"}, "values": {"mean_charges_e": {"Na": 0.87, "Ca": 1.51, "I": -0.79}, "mean_basin_volumes_Å3": {"Na": 10.2, "Ca": 14.5, "I": 54.2}}, "ground_state": {"method": "r²SCAN+rVV10", "program": "our DFT code", "energy_above_hull_meV_per_atom": 44, "magnetic_order": "none"}, "run_times": {"this_property": ["Our DFT code, r²SCAN+rVV10 single point with Bader charges (10 atoms, 5×5×5 k-mesh): 13 s on 4 vCPUs (AMD EPYC)."]}}